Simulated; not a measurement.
{"material": "amorphous Mg₀.₈La₀.₂O₁.₁ on GaN", "family": "amorphous insulators on GaN and silicon carbide", "design": {"channel": "GaN", "host": "Mg", "guest": "La", "share": 0.2, "nitrogen": 0}, "what": "one cell of amorphous Mg₀.₈La₀.₂O₁.₁", "formula": "La12Mg48O66", "method": "Quenched from the melt with the learned potential PET-MAD, which also gave the vibrations, and relaxed with its cell in r²SCAN (our DFT code). The gap with vibrations is from one snapshot, so its difference from the gap at rest is noisy. A gap is at Γ. It passes over one filled level for every 20 anions, and up to as many empty ones that are spread over fewer than ten atoms. The optical permittivity is from r²SCAN in VASP.", "check_against_measurements": {"summary": "Barriers for holes were compared with 18 photoemission values from three groups, mostly of simple oxides on GaN. A change of insulator within one group's values was 0.63 eV off, against 1.03 eV for predicting no change, but among the metal oxides alone it was hardly better than predicting no change. Barriers for electrons failed the same check (1.6 eV off, no better than no change), and oxynitrides, the interface's own dipole and the other properties are unchecked.", "properties": {"barrier for holes": {"bar": "missed, with an error in a change of 0.63 eV, where 0.5 was allowed and predicting no change gives 1.03", "least_change_taken_as_resolved": "0.65 eV"}}, "failed": {"barrier for electrons": "an error in a change of 1.63 eV, against a bar of 0.50 and 1.60 for predicting no change"}}, "known_limit": "Against 12 measured cases on GaN and SiC, ten of this method's conduction edges were within about 0.8 eV, as often high as low. MgO's was about 3 eV too low, and that of an oxide of Al and Ti 1.5 eV too high. So a change in the barrier for electrons between insulators was no better than predicting none.", "caveats": ["By our own rule, a cell is partly crystallised if its cations' strongest Bragg peak is over half a perfect crystal's. Glassy ones have 0.15 to 0.4 of it, and some lie between.", "The hybrid's gaps of these glasses can miss those of real films by about 2 eV either way. Silica's is 9.9 eV against a measured 8.9 (Afanas'ev and Stesmans, 2000), and MgO's barriers on GaN are 2.3 eV for holes and 0.1 for electrons, against a measured 1.2 and 2.8 (Supardan and colleagues, 2019)."], "quench_ps": 14.1, "partly_crystallised": false, "density_g_cm3": 3.905, "optical_permittivity_zz": 3.255, "gap_ev": {"r2scan": 3.51, "hse06": 4.462, "dielectric_dependent_pbe0": 5.705, "dielectric_dependent_pbe0_with_vibrations": 5.387}, "cations": {"La": {"anions_around": 6.75, "median_bond_angstrom": 2.487}, "Mg": {"anions_around": 4.583, "median_bond_angstrom": 2.019}}, "largest_force_left_ev_angstrom": 0.067, "structure_from_learned_potential": {"lattice_angstrom": [[11.854, 0.0, 0.0], [0.0, 11.854, 0.0], [0.0, 0.0, 11.854]], "sites_fractional": [["La", 0.1557, 0.3891, 0.239], ["Mg", 0.6804, 0.3214, 0.6043], ["O", 0.4647, 0.5383, 0.8287], ["O", 0.9355, 0.9585, 0.8047], ["Mg", 0.59, 0.8277, 0.7899], ["La", 0.6795, 0.2395, 0.3279], ["O", 0.8151, 0.2812, 0.6838], ["Mg", 0.5952, 0.0373, 0.1832], ["Mg", 0.422, 0.3962, 0.2066], ["O", 0.6754, 0.0052, 0.0372], ["O", 0.3311, 0.1293, 0.7671], ["O", 0.2662, 0.7785, 0.7931], ["Mg", 0.7157, 0.686, 0.0396], ["O", 0.7736, 0.8671, 0.4544], ["La", 0.9656, 0.2594, 0.5539], ["O", 0.9243, 0.462, 0.5116], ["La", 0.3419, 0.1752, 0.9609], ["O", 0.8732, 0.789, 0.1992], ["Mg", 0.4155, 0.73, 0.5438], ["Mg", 0.4966, 0.8808, 0.3337], ["O", 0.8119, 0.6503, 0.6106], ["O", 0.7505, 0.073, 0.2473], ["Mg", 0.8095, 0.0321, 0.7067], ["O", 0.2227, 0.0515, 0.2354], ["O", 0.576, 0.6281, 0.1431], ["O", 0.458, 0.6669, 0.3842], ["O", 0.3914, 0.8324, 0.2094], ["Mg", 0.6463, 0.8475, 0.5673], ["Mg", 0.2429, 0.8933, 0.2038], ["Mg", 0.0454, 0.5511, 0.8712], ["Mg", 0.0178, 0.5504, 0.4064], ["Mg", 0.0104, 0.8398, 0.2846], ["O", 0.4635, 0.4311, 0.0513], ["O", 0.3412, 0.2755, 0.2849], ["O", 0.4908, 0.9419, 0.8546], ["La", 0.2038, 0.7454, 0.9719], ["Mg", 0.091, 0.2704, 0.0073], ["Mg", 0.7484, 0.785, 0.3149], ["O", 0.7513, 0.6229, 0.3417], ["Mg", 0.7785, 0.5451, 0.4838], ["Mg", 0.5194, 0.398, 0.4555], ["O", 0.8227, 0.3099, 0.9251], ["Mg", 0.4048, 0.6631, 0.1935], ["Mg", 0.1588, 0.7296, 0.4404], ["Mg", 0.171, 0.7148, 0.6671], ["O", 0.9153, 0.9966, 0.058], ["O", 0.506, 0.0694, 0.318], ["Mg", 0.5163, 0.3854, 0.8976], ["O", 0.1686, 0.8454, 0.3346], ["Mg", 0.8105, 0.9708, 0.9258], ["O", 0.5932, 0.3593, 0.7367], ["Mg", 0.6991, 0.2576, 0.8251], ["O", 0.101, 0.5449, 0.6985], ["Mg", 0.5884, 0.0674, 0.9093], ["O", 0.1088, 0.8686, 0.1085], ["O", 0.0131, 0.7808, 0.6398], ["Mg", 0.3375, 0.6204, 0.785], ["O", 0.8814, 0.5397, 0.8114], ["Mg", 0.513, 0.5927, 0.98], ["O", 0.9094, 0.0422, 0.5725], ["La", 0.5034, 0.8541, 0.0436], ["O", 0.2554, 0.8204, 0.5492], ["O", 0.5439, 0.7385, 0.6556], ["O", 0.1775, 0.5621, 0.4378], ["Mg", 0.183, 0.4035, 0.7921], ["La", 0.1737, 0.0114, 0.4273], ["O", 0.1392, 0.1137, 0.9663], ["Mg", 0.193, 0.1694, 0.6794], ["La", 0.872, 0.7529, 0.794], ["O", 0.6476, 0.465, 0.5338], ["O", 0.3623, 0.4105, 0.4901], ["Mg", 0.2239, 0.4875, 0.5801], ["O", 0.7996, 0.553, 0.0878], ["O", 0.3249, 0.1289, 0.5255], ["O", 0.3173, 0.6154, 0.6238], ["O", 0.5365, 0.2194, 0.8968], ["O", 0.3814, 0.6896, 0.0269], ["O", 0.0112, 0.2153, 0.147], ["O", 0.1152, 0.2334, 0.4023], ["O", 0.6046, 0.723, 0.9158], ["O", 0.2277, 0.3346, 0.0689], ["O", 0.5589, 0.4271, 0.299], ["Mg", 0.8114, 0.4722, 0.9464], ["Mg", 0.0119, 0.942, 0.6552], ["O", 0.1532, 0.0095, 0.6857], ["Mg", 0.3369, 0.5483, 0.3943], ["Mg", 0.4821, 0.0853, 0.4773], ["Mg", 0.9565, 0.82, 0.0482], ["O", 0.5015, 0.9163, 0.5033], ["O", 0.7245, 0.8861, 0.7119], ["O", 0.3163, 0.5243, 0.2318], ["Mg", 0.7833, 0.9315, 0.1478], ["Mg", 0.933, 0.3103, 0.8074], ["O", 0.7389, 0.0969, 0.8402], ["O", 0.807, 0.811, 0.9735], ["O", 0.0034, 0.5028, 0.2533], ["O", 0.6317, 0.8678, 0.2249], ["O", 0.0178, 0.7058, 0.9332], ["Mg", 0.8471, 0.0213, 0.4163], ["O", 0.7007, 0.3047, 0.1538], ["Mg", 0.3717, 0.1221, 0.232], ["Mg", 0.3092, 0.4533, 0.9876], ["La", 0.3403, 0.94, 0.6985], ["Mg", 0.0608, 0.0654, 0.8321], ["O", 0.0526, 0.3844, 0.8944], ["O", 0.9916, 0.7146, 0.4019], ["Mg", 0.6433, 0.4569, 0.11], ["O", 0.449, 0.0619, 0.0908], ["Mg", 0.8929, 0.7658, 0.521], ["O", 0.8577, 0.2044, 0.4009], ["Mg", 0.8757, 0.6014, 0.2211], ["La", 0.6279, 0.5615, 0.7319], ["Mg", 0.5929, 0.5903, 0.3085], ["La", 0.4157, 0.2848, 0.6826], ["O", 0.6493, 0.4849, 0.9354], ["O", 0.9917, 0.0048, 0.3309], ["O", 0.2135, 0.33, 0.6408], ["O", 0.5658, 0.2357, 0.5127], ["O", 0.0384, 0.2021, 0.7396], ["La", 0.8193, 0.1834, 0.0691], ["O", 0.3333, 0.3481, 0.8534], ["Mg", 0.2808, 0.2689, 0.4418], ["O", 0.2177, 0.5569, 0.8959], ["Mg", 0.9916, 0.1707, 0.3031], ["Mg", 0.0761, 0.0434, 0.1085], ["Mg", 0.9399, 0.5431, 0.6546]]}, "structure_after_r2scan": {"lattice_angstrom": [[11.688, 0.069, 0.27], [0.069, 11.595, 0.255], [0.27, 0.255, 12.216]], "sites_fractional": [["La", 0.153, 0.3814, 0.2235], ["Mg", 0.6874, 0.316, 0.5943], ["O", 0.4592, 0.5003, 0.8445], ["O", 0.9384, 0.959, 0.8039], ["Mg", 0.5895, 0.8419, 0.7886], ["La", 0.6704, 0.242, 0.3279], ["O", 0.8149, 0.2377, 0.6738], ["Mg", 0.594, 0.0419, 0.1931], ["Mg", 0.4217, 0.4021, 0.213], ["O", 0.681, 0.0134, 0.0492], ["O", 0.3623, 0.1338, 0.7341], ["O", 0.2703, 0.7706, 0.7922], ["Mg", 0.7198, 0.6615, 0.0211], ["O", 0.7616, 0.8773, 0.4526], ["La", 0.9772, 0.2786, 0.5447], ["O", 0.93, 0.4763, 0.5227], ["La", 0.3372, 0.1419, 0.9344], ["O", 0.8791, 0.7891, 0.2054], ["Mg", 0.4117, 0.7053, 0.559], ["Mg", 0.4864, 0.8441, 0.3443], ["O", 0.7992, 0.661, 0.6147], ["O", 0.7574, 0.0825, 0.2445], ["Mg", 0.8184, 0.033, 0.6997], ["O", 0.2236, 0.0552, 0.2186], ["O", 0.5783, 0.6353, 0.1348], ["O", 0.4652, 0.6733, 0.4], ["O", 0.3947, 0.8179, 0.2084], ["Mg", 0.6342, 0.8594, 0.5632], ["Mg", 0.2467, 0.8893, 0.2064], ["Mg", 0.0537, 0.5487, 0.8738], ["Mg", 0.0225, 0.5682, 0.4081], ["Mg", 0.0152, 0.839, 0.2851], ["O", 0.4666, 0.4314, 0.0583], ["O", 0.3238, 0.2862, 0.2879], ["O", 0.4866, 0.945, 0.8737], ["La", 0.2047, 0.7502, 0.9702], ["Mg", 0.0973, 0.2676, 0.0018], ["Mg", 0.756, 0.7884, 0.3247], ["O", 0.7505, 0.6217, 0.3397], ["Mg", 0.7808, 0.5616, 0.4878], ["Mg", 0.5229, 0.4142, 0.4564], ["O", 0.7932, 0.2997, 0.9097], ["Mg", 0.3998, 0.6546, 0.1652], ["Mg", 0.1441, 0.7497, 0.4662], ["Mg", 0.1818, 0.6937, 0.6799], ["O", 0.919, 0.9964, 0.0546], ["O", 0.5065, 0.1174, 0.3076], ["Mg", 0.5581, 0.3766, 0.9274], ["O", 0.1724, 0.8513, 0.3441], ["Mg", 0.8137, 0.9738, 0.9331], ["O", 0.6188, 0.3656, 0.7356], ["Mg", 0.6936, 0.2327, 0.8058], ["O", 0.1042, 0.5265, 0.7093], ["Mg", 0.5843, 0.0694, 0.9297], ["O", 0.11, 0.86, 0.1201], ["O", 0.0173, 0.754, 0.654], ["Mg", 0.3435, 0.6109, 0.8044], ["O", 0.8744, 0.551, 0.8084], ["Mg", 0.5147, 0.5885, 0.9721], ["O", 0.9358, 0.9919, 0.5623], ["La", 0.5248, 0.851, 0.0539], ["O", 0.2591, 0.8033, 0.5647], ["O", 0.5249, 0.7582, 0.6641], ["O", 0.1767, 0.5852, 0.4584], ["Mg", 0.1399, 0.361, 0.767], ["La", 0.1623, 0.0333, 0.4039], ["O", 0.1357, 0.1053, 0.963], ["Mg", 0.2185, 0.1591, 0.6552], ["La", 0.8611, 0.7575, 0.8074], ["O", 0.6505, 0.4712, 0.5354], ["O", 0.3624, 0.4267, 0.4817], ["Mg", 0.227, 0.4863, 0.5808], ["O", 0.8127, 0.5397, 0.0911], ["O", 0.3036, 0.1244, 0.5065], ["O", 0.3308, 0.5853, 0.6515], ["O", 0.5273, 0.2219, 0.8874], ["O", 0.3928, 0.7003, 0.0099], ["O", 0.0063, 0.2233, 0.143], ["O", 0.0957, 0.2426, 0.3852], ["O", 0.6237, 0.7133, 0.8885], ["O", 0.2383, 0.3134, 0.0636], ["O", 0.56, 0.4377, 0.2967], ["Mg", 0.8279, 0.46, 0.9474], ["Mg", 0.0373, 0.9209, 0.6679], ["O", 0.1662, 0.0056, 0.7072], ["Mg", 0.3282, 0.5651, 0.386], ["Mg", 0.4693, 0.099, 0.4659], ["Mg", 0.9556, 0.8166, 0.054], ["O", 0.4938, 0.9287, 0.4929], ["O", 0.7266, 0.8877, 0.6945], ["O", 0.3121, 0.532, 0.2343], ["Mg", 0.7878, 0.9342, 0.1561], ["Mg", 0.9159, 0.2959, 0.8022], ["O", 0.7263, 0.0734, 0.8357], ["O", 0.7991, 0.8102, 0.9878], ["O", 0.0096, 0.5152, 0.2643], ["O", 0.6297, 0.8698, 0.2399], ["O", 0.016, 0.7091, 0.934], ["Mg", 0.8509, 0.021, 0.421], ["O", 0.6897, 0.3022, 0.1487], ["Mg", 0.3676, 0.1419, 0.2143], ["Mg", 0.3168, 0.4292, 0.9655], ["La", 0.3538, 0.9282, 0.6834], ["Mg", 0.0649, 0.0672, 0.8287], ["O", 0.0201, 0.3794, 0.9023], ["O", 0.98, 0.7336, 0.4208], ["Mg", 0.6467, 0.4623, 0.1222], ["O", 0.4526, 0.0614, 0.0857], ["Mg", 0.8834, 0.801, 0.5404], ["O", 0.8482, 0.2025, 0.4187], ["Mg", 0.8747, 0.6007, 0.2191], ["La", 0.6458, 0.5673, 0.7351], ["Mg", 0.5928, 0.6036, 0.3022], ["La", 0.4249, 0.3248, 0.7059], ["O", 0.6634, 0.5006, 0.9498], ["O", 0.9851, 0.0114, 0.3113], ["O", 0.1949, 0.3208, 0.6033], ["O", 0.5608, 0.2453, 0.5127], ["O", 0.0483, 0.2153, 0.7406], ["La", 0.8193, 0.1878, 0.0698], ["O", 0.2826, 0.3251, 0.8405], ["Mg", 0.2762, 0.2858, 0.4473], ["O", 0.2176, 0.5598, 0.919], ["Mg", 0.9662, 0.1811, 0.2965], ["Mg", 0.0733, 0.0413, 0.1152], ["Mg", 0.9508, 0.5747, 0.6535]]}, "run_times": ["r²SCAN and HSE06 on the channel's crystal in our DFT code (4 atoms): 11 s on 16 vCPUs (Intel Xeon).", "melt, quench and vibrations of the glass with PET-MAD, 6 runs (126 atoms): 1,002 to 2,464 s each on 4 vCPUs (AMD EPYC, Intel Xeon).", "r²SCAN relaxation of the glass in our DFT code, 6 runs (126 atoms): 178 to 383 s each on 16 vCPUs (AMD EPYC, Intel Xeon).", "levels of the glass in our DFT code, once with HSE06 and twice with dielectric-dependent PBE0, 6 runs (126 atoms): 284 to 640 s each on 16 vCPUs (AMD EPYC, Intel Xeon).", "melt and quench of the insulator on the channel with PET-MAD, 10 runs (303 atoms): 754 to 2,238 s each on 16 vCPUs (AMD EPYC, Intel Xeon).", "r²SCAN relaxation of the stack in our DFT code, 10 runs (393 atoms): 368 to 1,108 s each on 16 vCPUs (AMD EPYC, Intel Xeon)."]}